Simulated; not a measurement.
{"formula": "Ca(HSeO3)2·H2O", "space_group": "P-1", "property": "effective masses", "method": {"name": "r²SCAN without spin–orbit coupling or phonons, as the bare bands' conductivity masses, averaged over each edge's carriers at 300 K", "program": "The DFT code and BoltzTraP2 26.3.1", "known_error": "We have no test on bands as narrow as its holes', whose masses depend strongly on the functional, and whose real carriers often hop as small polarons, while in our tests the electrons' masses of 12 semiconductors were 8% off HSE06's."}, "notes": ["A carrier's mass is the harmonic mean over directions.", "The distance to the next band is the least at one k-point, among the states within 0.1 eV of the edge.", "Coordinates of k are in the reciprocal axes of the conventional cell.", "The remaining notes are on the crystal's structure and ground state.", "The gap in r²SCAN is typically 20 to 30% too narrow, by our tests."], "structure": {"cell": {"a": 6.736, "b": 6.946, "c": 7.387, "alpha": 71.78, "beta": 89.44, "gamma": 88.43}, "sites": [["Ca", "2i", 0.1213, 0.2724, 0.4255], ["H", "2i", 0.0139, 0.0438, 0.1546], ["H", "2i", 0.2937, 0.7116, 0.0133], ["H", "2i", 0.3266, 0.9308, 0.8831], ["H", "2i", 0.4658, 0.7404, 0.763], ["Se", "2i", 0.1364, 0.3204, 0.9001], ["Se", "2i", 0.3438, 0.7529, 0.4617], ["O", "2i", 0.0938, 0.579, 0.1493], ["O", "2i", 0.1076, 0.1573, 0.1414], ["O", "2i", 0.1442, 0.1429, 0.7859], ["O", "2i", 0.1904, 0.9155, 0.5214], ["O", "2i", 0.2079, 0.5442, 0.543], ["O", "2i", 0.3953, 0.7989, 0.9346], ["O", "2i", 0.4731, 0.2894, 0.3549]], "relaxed_in": "r²SCAN", "starting_structure": "a calculated one from the Materials Project"}, "values": {"electron_mass_mₑ": 1.7, "electron_masses_by_direction_mₑ": {"at 22° from [11−1]": 1.2, "at 14° from [011]": 1.4, "at 13° from [1−11]": 5.4}, "electron_density_of_states_mass_mₑ": 2.6, "effective_density_of_conduction_states_at_300_K_per_cm3": 1e+20, "conduction_bottom_at": "near k = (0.44, 0.07, 0.44)", "distance_to_the_next_conduction_band_eV": 0.36, "hole_mass_mₑ": 8.5, "hole_masses_by_direction_mₑ": {"at 8° from [01−1]": 4.3, "at 13° from [011]": 11, "at 9° from a": 34}, "hole_density_of_states_mass_mₑ": 9.4, "effective_density_of_valence_states_at_300_K_per_cm3": 7.2e+20, "valence_top_at": "zone-boundary point k = (0, 0.5, 0.5)", "distance_to_the_next_valence_band_eV": 0.12}, "ground_state": {"method": "r²SCAN", "program": "dft", "energy_above_hull_meV_per_atom": 0, "magnetic_order": "none"}, "run_times": {"this_property": ["r²SCAN single point with band energies, 6 runs (28 atoms, 36 k-points): from 7 s (bands at 1 k-point) to 32 s (bands at 320 k-points) on 16 vCPUs (AMD EPYC), summing to 1.8 min.", "BoltzTraP2, band interpolation and Boltzmann transport (28 atoms, 6 bands, 580 irreducible k-points): 9 s on 4 vCPUs (AMD EPYC).", "Together these used 30 vCPU-minutes."]}}